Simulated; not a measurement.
{"formula": "Sc2Rh2Ga3", "space_group": "C2/m", "property": "surface energy and work function", "of": {"face": "(3 1 -1)", "termination": "Rh, with Sc at 0.27 Å beneath it as cut"}, "method": {"name": "r²SCAN on a slab", "program": "dft", "known_error": "In our r²SCAN tests, work functions were 0.2 eV too low on average and up to 0.7 (37 faces of 16 crystals), and five elements' mean surface energies within 21% of measurement; compounds' are untested."}, "notes": ["The surface stress is rough: in our test on one face of a metal, it went from 0.8 to 1.9 N/m with the mesh and the thickness.", "The cut breaks 21.0 Sc–Ga (2.92 to 3.21 Å), 8.4 Rh–Ga (2.54 to 2.65 Å), 8.4 Sc–Rh (2.74 to 2.81 Å), 4.2 Ga–Ga (2.64 to 2.99 Å), 2.1 Rh–Rh (2.95 Å) and 2.1 Sc–Sc (3.52 Å) bonds per nm², for the two new faces together.", "The slab is bare and stoichiometric. A learned potential (PET-OMat) chose its cut and starting positions, from which r²SCAN relaxed it. A reconstruction may have been missed, and no other thickness was tried."], "values": {"surface_energy_J_per_m2": 1.36, "work_function_eV": 3.92, "tensile_surface_stress_averaged_over_directions_N_per_m": 1.0, "outer_atoms_move_out_from_slab_middle_A": {"Rh": -0.28}}, "structure": {"cell": {"a": 9.286, "b": 4.124, "c": 6.533, "beta": 110.71}, "sites": [["Sc", "4i", 0.3492, 0, 0.2238], ["Rh", "4i", 0.3622, 0, 0.7989], ["Ga", "2a", 0, 0, 0], ["Ga", "4i", 0.1256, 0, 0.4495]], "relaxed_in": "r²SCAN", "starting_structure": "a calculated one from the Alexandria database", "slab": {"atoms": 35, "thickness_A": 12.3, "surface_cell": {"a": 6.86, "b": 7.73, "gamma": 63.7}}}, "ground_state": {"method": "r²SCAN", "program": "dft", "energy_above_hull_meV_per_atom": 54, "magnetic_order": "none"}, "run_times": {"this_property": ["The learned potential PET-OMat, first guess at the structure, which DFT may not use (7 atoms): 13 s on 4 vCPUs (AMD EPYC).", "The learned potential PET-OMat, screening and relaxations of candidate slabs, 3 runs (at most 112 atoms): from 25 s (1 face) to 3.5 min (14 faces) on 16 vCPUs, summing to 4.6 min.", "r²SCAN relaxation in a fixed cell, 3 runs (cell with vacuum, 5 steps): from 19 s (21 atoms, 81 k-points) to 39 s (35 atoms, 30 k-points) on 16 vCPUs (AMD EPYC), summing to 90 s.", "r²SCAN single point, 6 runs: from 12 s (7 atoms, 2,156 k-points) to 52 s (35 atoms, 56 k-points, cell with vacuum) on 16 vCPUs, summing to 3.1 min.", "Together these used 2.5 vCPU-hours.", "These runs were for 3 cuts of its faces together."]}}